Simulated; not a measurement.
{"formula": "La2AuInSe5", "space_group": "Cmc2_1", "property": "effective masses", "method": {"name": "r²SCAN+rVV10 without spin–orbit coupling or phonons, as the bare bands' conductivity masses, averaged over each edge's carriers at 300 K", "program": "The DFT code and BoltzTraP2 26.3.1", "known_error": "In our tests against HSE06 with spin–orbit coupling, r²SCAN's mean masses were 8% off for the electrons of 12 semiconductors and 13% off for the holes of nine, which were mostly too light."}, "notes": ["A carrier's mass is the harmonic mean over directions.", "The distance to the next band is the least at one k-point, among the states within 0.1 eV of the edge.", "Spin–orbit coupling on its heavy atoms can change the masses markedly.", "The remaining notes are on the crystal's structure and ground state.", "The gap in r²SCAN+rVV10 is typically 20 to 30% too narrow, by our tests."], "structure": {"cell": {"a": 4.25, "b": 18.264, "c": 12.067}, "sites": [["La", "4a", 0, 0.1193, 0], ["La", "4a", 0, 0.1191, 0.3812], ["Au", "4a", 0, 0.2515, 0.5942], ["In", "4a", 0, 0.4105, 0.2094], ["Se", "4a", 0, 0.035, 0.614], ["Se", "4a", 0, 0.3034, 0.3505], ["Se", "4a", 0, 0.3116, 0.0287], ["Se", "4a", 0, 0.3705, 0.692], ["Se", "4a", 0, 0.4926, 0.3982]], "relaxed_in": "r²SCAN+rVV10", "starting_structure": "a calculated one from the Alexandria database"}, "values": {"electron_mass_mₑ": 0.31, "electron_masses_by_direction_mₑ": {"along a": 0.24, "along b": 0.34, "along c": 0.4}, "electron_density_of_states_mass_mₑ": 0.3, "effective_density_of_conduction_states_at_300_K_per_cm3": 4.1e+18, "conduction_bottom_at": "Γ", "distance_to_the_next_conduction_band_eV": 0.36, "hole_mass_mₑ": 0.92, "hole_masses_by_direction_mₑ": {"along a": 0.76, "along b": 0.78, "along c": 1.6}, "hole_density_of_states_mass_mₑ": 1.3, "effective_density_of_valence_states_at_300_K_per_cm3": 3.7e+19, "valence_top_at": "Γ", "distance_to_the_next_valence_band_eV": 0.01}, "ground_state": {"method": "r²SCAN+rVV10", "program": "dft", "energy_above_hull_meV_per_atom": 73, "magnetic_order": "none"}, "run_times": {"this_property": ["r²SCAN+rVV10 single point with band energies, 6 runs (18 atoms, 24 k-points): from 18 s (bands at 28 k-points) to 2.6 min (bands at 320 k-points) on 16 vCPUs (AMD EPYC), summing to 7.9 min.", "BoltzTraP2, band interpolation and Boltzmann transport (18 atoms, 6 bands, 372 irreducible k-points): 11 s on 4 vCPUs (AMD EPYC).", "Together these used 2.1 vCPU-hours."]}}